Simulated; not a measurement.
{"material": "amorphous SiO₂/largely crystalline HfO₂ with an oxide layer of 50% V and 50% Y, at 3.6×10¹⁴ cations/cm²", "family": "thinner and thicker dipole layers between amorphous silica and largely crystalline hafnia", "design": {"dopant": "V", "codopant": "Y", "share": 50, "cations": 4}, "added_cations_1e14_per_cm2": {"V": 1.81, "Y": 1.81}, "method": "Learned potentials made this structure. NEP89 quenched the two films, and PET-MAD relaxed them, and then, with every mass set to 25 u, melted the middle of the stack at 5000 K, held it at 3200 K for 4.5 ps, cooled it to 1400 K in 9 ps and then to 100 K, and relaxed it. r²SCAN at 500 eV (PAW, Γ point, dipole correction) then relaxed it for up to 12 steps, towards 0.12 eV/Å. Atoms tagged 0 stayed where the potentials put them, and those tagged 2 moved as one body. The undoped stacks' and crystalline oxides' values were calculated beforehand in the DFT code, with the same PAW files. A threshold shift is the vacuum step of a blank, which is the same stack with a layer of HfO₂, less this stack's. The blank's layer has as many cations as this one. What HSE06 adds to the blank is taken from a blank with eight. No cell was tested for whether bonds still join the silica to the hafnia.", "check_against_measurements": "At this dose the method failed its check. With La, Al and Y, mean shifts from the blank were 0.165 V off, where predicting no shift gives 0.166, though the three came out in the measured order. From the stack with no layer, which wasn't the check's zero, they were 0.05 V off. The measured values were interpolated or scaled from other doses, and the other elements and quantities are unchecked at this one. No measured shift was compared for V. Measured with Y alone, in other stacks: −0.14 V for 0.1 nm of its oxide, and −0.22 V for 0.7 nm (Zheng et al., IEEE Transactions on Electron Devices, 2022).", "limits": "There is no silicon channel, gate metal or fixed charge, and the layer was put at the interface by hand. The potentials have no explicit long-range electrostatics. PET-MAD's energies favour large dipoles more than r²SCAN's do, so it probably exaggerates differences between layers. The slab's free faces can set its gap. The melt's height is fixed by an assumed volume for each oxide, which the added thickness mostly repeats.", "note": "This is one small glass. Its step scatters from glass to glass by 0.6 to 1.2 V, depending on the layer, so only the mean of many is a prediction. A state's shares are as the DFT code divides it among the atoms, and another division would give other shares.", "zero_of_the_shifts": "The blank only adds HfO₂ to HfO₂, which should shift nothing, yet its vacuum step lies 0.21 ± 0.05 V from that of the stack with no layer, for an unknown cause. So the zero of these shifts is unsure by about that much, and those from the blank were mostly more negative than the measured ones. This layer's mean shift is negative from the blank and positive from the stack with no layer, so the calculation doesn't show which way it moves a threshold.", "threshold_shift_of_all_cells_V": {"mean": -0.202, "standard_error": 0.075, "cells": 128, "mean_from_the_stack_with_no_layer": 0.011}, "r2SCAN": {"vacuum_step_hafnia_less_silica_eV": -2.138, "slab_gap_eV": 2.409, "highest_filled_state_shares": {"O": 0.95, "Si": 0.02, "Hf": 0.01, "V": 0.0, "Y": 0.01}, "lowest_empty_state_shares": {"O": 0.28, "Si": 0.0, "Hf": 0.03, "V": 0.68, "Y": 0.01}, "threshold_shift_V": 0.747, "largest_force_left_eV_per_angstrom": 0.08, "dopants": {"V": {"effective_coordination_number": 3.84, "oxygen_bond_angstrom": 1.71, "share_of_its_oxygens_on_Si": 0.12, "share_of_its_oxygens_on_Hf": 0.75}, "Y": {"effective_coordination_number": 5.65, "oxygen_bond_angstrom": 2.253, "share_of_its_oxygens_on_Si": 0.33, "share_of_its_oxygens_on_Hf": 0.75}}, "Si_O_Si_bridges": 43, "oxygens_on_one_Si": 10, "O_O_bonds": 0}, "structure_from_the_learned_potentials": {"cell_angstrom": [10.5, 10.5, 29.0], "elements": "O O O O O O O O O O Si O O Si O Si O Si Si Si O O Si O Si Si O O O O O O O O O Si Si Si Si O O O O Si Si Si Si O O O O O O Si O Si Si Si O Si Si O O O Si O O O O O O O O O Hf O O Hf O O O O Hf Hf O Hf Hf O O O O O O O Hf Hf Hf O O O Hf O O O O Hf O O O O O Hf Hf O O O O Hf O O O Hf Hf O O Hf Hf O O O Hf O Hf O O Hf Hf O Hf O Hf O O O O O O O V O O Y V Y O O", "tags": "111111010110011001101100110001111110100000001100101011010100010101000000212212122222111121121111122112211112221212222211212122112222211111212211111111111111", "positions_angstrom": [[1.479, 5.77, 12.357], [2.701, 8.409, 15.384], [9.666, 10.218, 11.304], [1.482, 0.454, 10.223], [9.571, 6.227, 11.487], [9.703, 5.061, 13.729], [4.453, 9.65, 7.208], [10.401, 0.326, 13.799], [8.537, 1.467, 6.759], [7.822, 7.7, 10.378], [3.088, 5.878, 12.308], [7.376, 3.233, 5.446], [0.946, 4.693, 7.448], [3.252, 3.036, 13.131], [6.195, 10.2, 10.815], [6.876, 3.673, 9.37], [5.668, 2.308, 6.971], [4.765, 1.186, 14.982], [1.505, 2.024, 10.725], [7.638, 4.477, 6.487], [7.487, 4.873, 10.329], [6.922, 2.143, 9.935], [7.037, 1.801, 6.232], [3.736, 7.984, 9.267], [9.782, 0.941, 12.397], [10.499, 10.303, 9.927], [4.227, 7.091, 6.86], [0.634, 2.072, 7.04], [2.06, 8.692, 7.341], [7.004, 8.78, 12.804], [3.756, 4.531, 12.882], [3.66, 5.932, 10.774], [5.155, 10.382, 14.077], [2.019, 3.124, 14.203], [0.057, 7.586, 13.657], [10.15, 5.696, 7.472], [6.325, 9.263, 14.191], [1.544, 3.213, 7.777], [5.978, 0.838, 9.618], [6.539, 0.26, 5.854], [0.088, 8.867, 9.174], [5.784, 6.479, 8.837], [7.687, 3.846, 7.985], [4.573, 2.698, 8.097], [3.889, 7.507, 14.805], [4.681, 6.919, 10.0], [0.469, 8.68, 7.592], [9.09, 5.178, 6.347], [5.429, 7.689, 11.175], [5.279, 3.87, 9.012], [4.177, 6.275, 15.818], [10.352, 9.984, 6.816], [2.748, 2.368, 11.719], [6.713, 8.655, 11.21], [9.738, 0.863, 8.946], [10.455, 6.206, 12.844], [5.798, 6.813, 7.23], [8.555, 6.172, 10.264], [4.536, 1.378, 9.053], [9.944, 0.983, 7.346], [3.575, 8.362, 7.678], [5.503, 8.058, 15.001], [6.461, 5.6, 6.4], [5.261, 5.058, 17.747], [6.073, 9.755, 7.071], [4.5, 2.292, 13.824], [9.519, 5.755, 8.965], [6.605, 8.215, 6.919], [3.15, 3.108, 7.436], [6.627, 10.364, 8.487], [1.504, 2.949, 9.365], [10.481, 7.232, 7.075], [4.7, 1.203, 21.736], [0.384, 4.483, 16.022], [1.198, 7.924, 23.126], [1.195, 9.178, 21.543], [2.688, 3.916, 17.082], [6.446, 5.34, 22.026], [2.904, 10.33, 19.9], [1.2, 6.453, 21.738], [6.446, 3.965, 23.496], [8.194, 9.18, 21.543], [9.947, 5.342, 22.026], [4.699, 2.673, 23.128], [4.884, 7.554, 18.174], [1.106, 3.938, 19.398], [8.63, 0.909, 14.934], [8.722, 5.309, 17.692], [8.197, 6.456, 21.736], [8.379, 1.451, 12.994], [1.345, 10.1, 17.818], [1.2, 3.927, 21.546], [7.507, 9.778, 15.123], [6.014, 1.474, 16.031], [1.215, 9.044, 19.495], [10.192, 1.037, 17.99], [6.151, 6.68, 16.782], [2.949, 1.525, 23.553], [2.947, 3.966, 23.504], [7.5, 7.879, 17.966], [8.239, 4.129, 19.386], [9.942, 1.527, 23.553], [2.949, 6.777, 23.554], [4.416, 2.172, 18.593], [3.42, 1.114, 15.875], [4.462, 8.99, 19.405], [9.719, 2.883, 18.753], [6.447, 9.217, 23.501], [8.198, 1.208, 21.727], [4.697, 6.455, 21.734], [2.682, 7.772, 19.328], [9.945, 0.09, 22.027], [4.985, 3.956, 19.336], [6.446, 6.774, 23.553], [9.947, 6.776, 23.552], [4.703, 9.18, 21.541], [4.694, 3.928, 21.545], [2.947, 0.091, 22.026], [4.571, 10.258, 17.867], [9.838, 0.011, 16.283], [1.196, 1.203, 21.743], [2.884, 1.04, 17.807], [4.699, 7.924, 23.126], [9.989, 10.388, 19.801], [2.948, 9.218, 23.495], [8.197, 2.674, 23.122], [8.9, 4.631, 15.436], [8.577, 2.729, 15.724], [8.197, 3.932, 21.54], [6.452, 1.524, 23.55], [8.196, 7.925, 23.127], [9.946, 3.968, 23.497], [6.45, 0.088, 22.025], [3.033, 4.787, 19.734], [0.158, 2.123, 11.659], [8.168, 9.213, 19.237], [6.156, 1.093, 17.996], [1.032, 1.915, 16.592], [1.197, 2.676, 23.13], [0.984, 5.733, 18.192], [2.948, 5.338, 22.03], [9.942, 9.218, 23.498], [9.956, 7.871, 19.225], [10.223, 7.382, 16.599], [3.614, 7.098, 13.259], [9.948, 5.108, 20.009], [6.346, 10.061, 19.797], [1.572, 2.063, 19.036], [9.976, 6.559, 17.986], [6.789, 2.752, 19.025], [7.292, 5.743, 15.506], [0.62, 9.03, 15.079], [1.611, 3.363, 15.901], [3.172, 6.161, 17.759], [6.545, 5.166, 19.983], [8.107, 0.405, 18.108]]}, "structure_after_r2SCAN": {"cell_angstrom": [10.5, 10.5, 29.0], "elements": "O O O O O O O O O O Si O O Si O Si O Si Si Si O O Si O Si Si O O O O O O O O O Si Si Si Si O O O O Si Si Si Si O O O O O O Si O Si Si Si O Si Si O O O Si O O O O O O O O O Hf O O Hf O O O O Hf Hf O Hf Hf O O O O O O O Hf Hf Hf O O O Hf O O O O Hf O O O O O Hf Hf O O O O Hf O O O Hf Hf O O Hf Hf O O O Hf O Hf O O Hf Hf O Hf O Hf O O O O O O O V O O Y V Y O O", "tags": "111111010110011001101100110001111110100000001100101011010100010101000000212212122222111121121111122112211112221212222211212122112222211111212211111111111111", "positions_angstrom": [[1.563, 5.461, 12.196], [2.92, 8.126, 15.366], [9.688, 10.204, 11.276], [1.507, 0.419, 10.156], [9.581, 6.119, 11.49], [9.895, 4.803, 13.656], [4.453, 9.65, 7.208], [10.531, 0.139, 13.731], [8.537, 1.467, 6.759], [7.86, 7.665, 10.332], [3.161, 5.668, 12.175], [7.376, 3.233, 5.446], [0.946, 4.693, 7.448], [3.493, 2.854, 12.964], [6.222, 10.179, 10.806], [6.876, 3.673, 9.37], [5.668, 2.308, 6.971], [5.001, 1.021, 14.799], [1.569, 1.972, 10.68], [7.638, 4.477, 6.487], [7.485, 4.859, 10.336], [6.924, 2.14, 9.936], [7.037, 1.801, 6.232], [3.736, 7.984, 9.267], [9.892, 0.869, 12.402], [10.509, 10.299, 9.9], [4.227, 7.091, 6.86], [0.634, 2.072, 7.04], [2.06, 8.692, 7.341], [7.158, 8.694, 12.722], [3.948, 4.362, 12.71], [3.714, 5.848, 10.663], [5.244, 10.111, 14.024], [2.321, 2.903, 14.097], [0.296, 7.341, 13.539], [10.15, 5.696, 7.472], [6.434, 9.015, 14.123], [1.544, 3.213, 7.777], [5.978, 0.838, 9.618], [6.539, 0.26, 5.854], [0.088, 8.867, 9.174], [5.784, 6.479, 8.837], [7.687, 3.846, 7.985], [4.573, 2.698, 8.097], [4.028, 7.202, 14.681], [4.695, 6.921, 9.977], [0.469, 8.68, 7.592], [9.09, 5.178, 6.347], [5.45, 7.683, 11.159], [5.279, 3.87, 9.012], [4.335, 5.908, 15.607], [10.352, 9.984, 6.816], [2.899, 2.221, 11.587], [6.758, 8.627, 11.149], [9.738, 0.863, 8.946], [10.582, 5.965, 12.747], [5.798, 6.813, 7.23], [8.567, 6.136, 10.26], [4.536, 1.378, 9.053], [9.944, 0.983, 7.346], [3.575, 8.362, 7.678], [5.656, 7.714, 14.806], [6.461, 5.6, 6.4], [5.462, 4.68, 17.508], [6.073, 9.755, 7.071], [4.769, 2.076, 13.585], [9.519, 5.755, 8.965], [6.605, 8.215, 6.919], [3.15, 3.108, 7.436], [6.627, 10.364, 8.487], [1.504, 2.949, 9.365], [10.481, 7.232, 7.075], [4.984, 0.768, 21.48], [0.588, 4.056, 15.873], [1.482, 7.49, 22.87], [1.479, 8.744, 21.286], [2.759, 3.521, 17.151], [6.73, 4.905, 21.769], [3.176, 9.947, 19.644], [1.484, 6.018, 21.482], [6.73, 3.53, 23.24], [8.478, 8.746, 21.287], [10.231, 4.907, 21.769], [4.983, 2.238, 22.871], [5.163, 7.179, 17.956], [1.397, 3.555, 19.099], [8.743, 0.577, 14.908], [8.972, 4.922, 17.426], [8.481, 6.021, 21.479], [8.503, 1.356, 13.061], [1.61, 9.724, 17.566], [1.484, 3.492, 21.29], [7.572, 9.461, 15.138], [6.298, 1.264, 15.8], [1.481, 8.653, 19.234], [10.431, 0.671, 17.795], [6.358, 6.302, 16.529], [3.233, 1.09, 23.297], [3.231, 3.531, 23.248], [7.787, 7.461, 17.728], [8.52, 3.746, 19.134], [10.226, 1.092, 23.297], [3.233, 6.342, 23.297], [4.68, 1.758, 18.454], [3.692, 1.063, 15.743], [4.739, 8.633, 19.146], [10.001, 2.52, 18.534], [6.731, 8.782, 23.245], [8.482, 0.773, 21.471], [4.981, 6.02, 21.478], [2.966, 7.411, 19.108], [10.229, -0.344, 21.77], [5.252, 3.574, 19.098], [6.73, 6.339, 23.296], [10.231, 6.341, 23.295], [4.987, 8.745, 21.284], [4.978, 3.493, 21.288], [3.231, -0.344, 21.769], [4.836, 9.894, 17.584], [10.021, -0.408, 16.148], [1.48, 0.768, 21.486], [3.136, 0.679, 17.637], [4.983, 7.49, 22.869], [10.259, 9.992, 19.565], [3.232, 8.783, 23.238], [8.481, 2.24, 22.866], [9.07, 4.217, 15.313], [8.877, 2.325, 15.818], [8.481, 3.498, 21.284], [6.736, 1.089, 23.294], [8.48, 7.49, 22.87], [10.23, 3.533, 23.241], [6.734, -0.347, 21.769], [3.306, 4.44, 19.55], [0.282, 2.06, 11.701], [8.429, 8.82, 18.98], [6.413, 0.736, 17.756], [1.241, 1.513, 16.356], [1.481, 2.241, 22.874], [1.219, 5.464, 17.95], [3.232, 4.903, 21.774], [10.226, 8.783, 23.242], [10.214, 7.511, 18.987], [10.418, 7.047, 16.348], [3.624, 6.886, 13.151], [10.231, 4.724, 19.746], [6.604, 9.659, 19.553], [1.789, 1.636, 18.848], [10.192, 6.222, 17.728], [7.049, 2.398, 18.747], [7.422, 5.258, 15.293], [0.864, 8.792, 14.923], [1.845, 2.985, 15.78], [3.419, 5.807, 17.592], [6.821, 4.774, 19.729], [8.338, 0.052, 17.92]]}, "run_times": ["melt and quench of 2 cells with the learned potential PET-MAD, 64 runs (156 atoms): 1,928 to 7,287 s each on 4 vCPUs (AMD EPYC, Intel Xeon).", "r²SCAN relaxation, 128 runs (156 atoms): 80 to 894 s each on 16 vCPUs (AMD EPYC, Intel Xeon).", "HSE06 single point, 4 runs (156 atoms): 507 to 569 s each on 16 vCPUs (AMD EPYC)."]}